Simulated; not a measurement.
{"formula": "Ti3Nb3Sn2", "space_group": "R32", "property": "magnetic ground state among collinear orders", "method": {"name": "r²SCAN", "program": "dft", "known_error": "On metals with no moment on V to Ni or in an f shell in our tests, it told rightly whether a magnet has a net moment or is an antiferromagnet in 4 of 7, gave moments to 7 of 18 that have no magnetic order, and made weak magnets' moments several times too large. Its competing phases and elements may have used any of our builds. Put on one zero, their energies agreed within 0.13 meV per atom in nine of ten, but about one magnetic run in fifty ended in another state."}, "notes": ["The moments are spins alone, and a site's is that within a sphere whose radius is about 0.4 of its atom's shortest bond.", "The values with spin–orbit coupling rest on a further run, with no atom moved and the spins started along c. All the others leave it out.", "The polarisation is averaged over about 0.1 eV."], "caution": "Some of these results are doubtful; see the notes after them.", "values": {"magnetic_order": "ferromagnetic", "kind_of_order_is_decided_in_this_method": true, "net_moment_μB_per_formula_unit": 1.71, "magnetisation_T": 0.14, "site_moments_μB": {"Ti": 0.34, "Nb": 0.04}, "spin_polarisation_at_fermi_level_percent": 9, "with_spin_orbit": {"sizes_of_spin_moments_μB": {"Ti": 0.34}, "net_spin_moment_μB_per_formula_unit": 1.69}, "without_it_on_the_same_k_points": {"sizes_of_spin_moments_μB": {"Ti": 0.34}, "net_spin_moment_μB_per_formula_unit": 1.69}, "list_of_orders": [{"order": "parallel spins", "energy_meV_per_magnetic_atom": 0}, {"order": "spins opposed in 1/3 of the Ti–Ti pairs at 3.20 Å", "energy_meV_per_magnetic_atom": 6.3}, {"order": "spins opposed in 2/3 of the Ti–Ti pairs at 3.20 Å", "energy_meV_per_magnetic_atom": 7.2}, {"order": "spins opposed in all of the Ti–Ti pairs at 3.20 Å (0.2 μB on Ti)", "energy_meV_per_magnetic_atom": 12.9}]}, "structure": {"cell": {"a": 7.444, "c": 9.146}, "sites": [["Ti", "9d", 0.7417, 0, 0], ["Nb", "9e", 0.2428, 0, 0.5], ["Sn", "6c", 0, 0, 0.2443]], "relaxed_in": "r²SCAN", "starting_structure": "a calculated one from the Materials Project"}, "ground_state": {"method": "r²SCAN", "program": "dft", "energy_above_hull_meV_per_atom": 44}, "notes_on_the_results": {"notes": ["By their coarse meshes of k-points, the list's energies can be several meV off.", "DFT often gives a metal weak moments that the real one lacks, so this one's may not be real.", "This is the lowest state found from seven collinear starts. The list's distances and energies, per Ti, are from rougher runs with fewer k-points, on the structure relaxed from parallel spins. With the two compared states relaxed and with the full k-points, the best other state lies 5.0 meV per Ti higher. The list leaves out the state without moments, which lies at +14.4."]}}